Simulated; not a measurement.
{"formula": "NaYZnCl6", "space_group": "P-31c", "property": "orbital make-up of the electronic states", "method": {"name": "r²SCAN+rVV10, with Löwdin's projections of the states", "program": "our DFT code", "known_error": "In our tests on 61 crystals, our DFT code and VASP agreed within 0.05 eV on a centre and 1 point on a share nine times in ten, but another choice of orbitals often changes a share by 10 to 60% of itself, and typically moves a centre by 0.1 eV, or by 0.3 for an early metal's d and 0.7 for a metal's p."}, "notes": ["Our DFT code projects the states on free atoms' orbitals, made orthogonal by Löwdin's method, and our own script averages over energy, so counts and shares are approximate.", "A shell's centre is the mean energy of the middle 80% of its filled states, over all its element's atoms, and its marks are the means around their 10% and 90% points. Its count includes its share of the bonds, so a formally empty shell has one too.", "In our tests against measurement (in arXiv:1505.05245 and arXiv:2007.11150), r²SCAN put the d states of Zn and Cd 1.6 to 3.2 eV too high.", "Energies are from the valence-band top, and states are counted down to −17 eV. A shell may have gaps between its marks, so its centre is a mean and needn't be a level. Weight in a distant band can pull a mark far out, and the centre too.", "The shares of the highest filled and the lowest empty state are means over any states that are degenerate with them. Those within 0.3 eV can differ, since a flatter band nearby can outweigh that state.", "The rest of the states lies in shells that aren't named, such as most elements' outer s, or in no orbital, as between the atoms. At the lowest empty state it is so large that the named shells are a poor description. Most metals' empty p shells aren't projected on, so their neighbours' counts and shares take in part of that weight.", "The d shell of Y is wide enough to take in part of the neighbours' states, so its weight in the filled states can be too high.", "The remaining notes are on the crystal's structure and ground state.", "The gap of a halide in r²SCAN+rVV10 is typically 25 to 35% too narrow, by our tests."], "structure": {"cell": {"a": 6.517, "c": 12.044}, "sites": [["Na", "2b", 0, 0, 0], ["Y", "2c", "1/3", "2/3", 0.25], ["Zn", "2d", "2/3", "1/3", 0.25], ["Cl", "12i", 0.0204, 0.3643, 0.6308]], "relaxed_in": "r²SCAN+rVV10", "starting_structure": "a calculated one from the Alexandria database"}, "values": {"filled_shells": {"Y 4d": {"electrons_per_atom": 1.6, "centre_eV": null, "lower_mark_eV": null, "upper_mark_eV": -0.7}, "Zn 3d": {"electrons_per_atom": 10.0, "centre_eV": -4.66, "lower_mark_eV": -4.8, "upper_mark_eV": -3.8}, "Cl 3p": {"electrons_per_atom": 5.6, "centre_eV": -1.22, "lower_mark_eV": -2.8, "upper_mark_eV": -0.2}}, "shares_within_0.3_eV_of_the_valence_band_top_percent": {"Cl 3p": 95, "Zn 3d": 3, "Y 4d": 1, "the rest": 1}, "shares_within_0.3_eV_of_the_conduction_band_bottom_percent": {"Y 4d": 53, "Cl 3p": 9, "the rest": 38}, "shares_of_the_highest_filled_state_percent": {"Cl 3p": 100}, "shares_of_the_lowest_empty_state_percent": {"Y 4d": 53, "Cl 3p": 6, "the rest": 41}}, "ground_state": {"method": "r²SCAN+rVV10", "program": "our DFT code", "energy_above_hull_meV_per_atom": 22, "magnetic_order": "none"}, "notes_on_the_results": {"notes": ["Part of Y 4d lies far down, among the s bands, which pull its lower mark down to −13.5 eV, and can pull its centre too, which comes out at −3.49 eV, so neither is given as a value."]}, "run_times": {"this_property": ["Our DFT code, r²SCAN+rVV10 single point with density of states (18 atoms, 75 k-points, 500-point k-mesh for the density of states): 12 s on 16 vCPUs (AMD EPYC)."]}}